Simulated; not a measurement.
{"step": "Rh(CH2CHCH2)(CO)2* + O* → Rh(CH2CHCH2)(CO)* + CO2*", "face": "Rh(211)", "about": "Part of a network of reactions for the thermal atomic layer deposition of Rh on itself. The slab was cut from the crystal at rev-vdW-DF2's lattice (a = 3.811 Å), and is 8.4 Å thick, with its lowest 50% of atoms held. It has (111) terraces three atoms wide, between (100) steps. In rev-vdW-DF2's tests of this slab with Cl, CO and an adatom, a finer k-mesh than the energies' moved an energy of adsorption by up to 0.02 eV (1.3%), a wider cell (where the site was the same) by 0.006 eV (0.4%), and more held layers by 0.03 eV (1.7%), where the percentages are of those energies' mean size. The clean slab has no moment in rev-vdW-DF2, but r²SCAN+rVV10 has a magnetic state that is 2 meV an atom lower, which isn't used.", "method": "Plane-wave PAW DFT in our DFT code. rev-vdW-DF2 made the structures and vibrations, from starts that learned potentials proposed, and r²SCAN+rVV10, optB88-vdW and RPBE are single points on those structures. optB88-vdW is close kin to rev-vdW-DF2, so their agreement shows little, and RPBE has no dispersion, so it binds large fragments too weakly. A star marks what is adsorbed. Each fragment is alone in its cell on a clean face, where a film that grows is crowded and rough. Energies are electronic, with no zero-point energy unless they say so. The slab is Rh72, with its lowest 36 atoms held, in a cell of 1.07 nm² by 25 Å, with a dipole correction. Its k-mesh is 2×2 shifted for structures and 3×3 for energies, which are extrapolated from a Gaussian smearing of 0.2 eV. Each energy had a search for lower electronic states. rev-vdW-DF2's also tested for a magnet, and the other methods have spin only where it found one. Wavenumbers are with the slab held still, so by the reduced mass the stretch of a bond to one of its atoms is too low, by up to about half where that atom is much the lighter. Reactants and products are each at their lowest found, and apart, from runs that aren't among those timed here. For a metal complex that any cycle doses, a whole silane, H2, O2, O3 and N2O, that is only among the forms in which it lands from the gas. Atoms count as bonded within 1.22 times the sum of their covalent radii plus 0.1 Å, and hollows of different stacking aren't told apart.", "search": "The learned potential PET-MAD began 18 scans and 40 guesses with the bonds half made, and refined the lowest, which it also tried at 24 other places. Another learned potential climbed from 32 copies of the lowest tops. DFT tried 2 of the lowest paths, and a lower one may exist. Moves between sites and conformers are taken to be faster than the step. One calculator jumped between all these structures, which is the likely cause of any warning on its trajectory's energy.", "known_errors": ["Against 15 barriers of small molecules on Ru, Rh, Ir and NiAl, derived from measurements (three are those of functionals that match molecular beams, one of them RPBE), the mean absolute error was 0.41 eV (46% of the mean size) in rev-vdW-DF2, 0.50 (55%) in r²SCAN+rVV10, 0.35 (39%) in optB88-vdW and 0.16 (18%) in RPBE. On average rev-vdW-DF2 put the 7 from the gas 0.56 eV (77%) too low, the 5 splittings on the surface 0.29 eV (31%) too low and the 3 recombinations 0.28 eV (22%) too high. In rev-vdW-DF2, 29 differences between them of over 0.2 eV (0.87 on average) were 58% off, and 86% had the right sign. So rev-vdW-DF2 missed our pass mark (0.2 eV and 25%, with differences under 50% off and 85% right in sign). RPBE met it. Trends between faces are barely tested. No measured case had a halogen, a precursor or a large ligand, or was on Mo or a silicide.", "In all 26 whole reactions that were checked against tabulated enthalpies (of metal halides, carbonyls and RuO₄), all four methods put the way from the gaseous precursor to the film too far uphill, by a mean 1.6 to 1.9 eV a molecule (47% to 57% of the mean size). Their spread doesn't show this error, and how it's shared among the steps is unknown.", "A random 162 steps were searched again on PET-MAD alone, about three times as hard and from another seed. In rev-vdW-DF2 its top was over 0.1 eV lower (about 14% of a typical barrier) in 24, and that much higher in 11. Only 10 of the lower ones were converged saddles that lead to the products, and those were at most 0.5 eV lower.", "As a test of the program alone, VASP made r²SCAN+rVV10 single points on the same structures for 1099 steps of smaller fragments without spin. Its barriers differed from our DFT code's by a mean 0.004 eV (0.6% of their mean size), and by at most 0.03."], "outcome": "The top is a saddle that was converged on DFT's forces, with a negative curvature along its mode. DFT relaxations from its two sides gave the structures before and after it. Those could stop at 0.05 eV/Å, so either may be a shelf and no true minimum. It's the highest point of a path of several stages, not all of which DFT followed.", "top_above_the_reactants_eV": {"rev-vdW-DF2": 1.48, "r²SCAN+rVV10": 1.56, "optB88-vdW": 1.47, "RPBE": 1.66, "range": "0.19 eV, 12% of their mean size (0.09 eV without RPBE)"}, "reaction_energy_eV": {"rev-vdW-DF2": 0.23, "r²SCAN+rVV10": 0.03, "optB88-vdW": 0.32, "RPBE": 0.57, "range": "0.54 eV, 188% of their mean size (0.29 eV without RPBE)", "signs": "too near zero to tell"}, "rates": {"about": "By transition-state theory, at kT/h over the highest in free energy of the top and the two sides, with no tunnelling, diffusion or count of equivalent paths. Where two fragments meet, a constant is per site, and is to be multiplied by both coverages. The adsorbate's atoms vibrate harmonically on a rigid slab, with imaginary modes and those under 50 cm⁻¹ raised to that, which understates the entropy of what is loosely bound.", "°C": [200, 300, 400], "forward": {"rev-vdW-DF2_zero_point_change_to_the_top_eV": -0.02, "rev-vdW-DF2_prefactor_over_the_top_at_300_°C_per_s": "5.1e+12", "log10_rate_constant_per_s": {"rev-vdW-DF2": [-2.9, -0.2, 1.8], "r²SCAN+rVV10": [-3.7, -0.8, 1.2], "optB88-vdW": [-2.8, -0.1, 1.9], "RPBE": [-4.9, -1.8, 0.4], "range": [2.1, 1.7, 1.5], "range_without_RPBE": [0.9, 0.7, 0.7]}}, "backward": {"rev-vdW-DF2_zero_point_change_to_the_top_eV": -0.04, "rev-vdW-DF2_prefactor_over_the_top_at_300_°C_per_s": "2.9e+13", "log10_rate_constant_per_s": {"rev-vdW-DF2": [0.5, 2.8, 4.5], "r²SCAN+rVV10": [-2.4, 0.5, 2.4], "optB88-vdW": [1.6, 3.7, 5.2], "RPBE": [2.2, 4.2, 5.6], "range": [4.6, 3.7, 3.2], "range_without_RPBE": [4.0, 3.2, 2.8]}}}, "in_rev-vdW-DF2": {"apart": {"Rh(CH2CHCH2)(CO)2*": "Rh to 5 Rh; C to 2 Rh; H to 1 Rh; C to 1 Rh (×3)", "O*": "O to 2 Rh", "Rh(CH2CHCH2)(CO)*": "Rh to 5 Rh; C to 1 Rh (×3); C to 2 Rh", "CO2*": "O to 1 Rh; C to 3 Rh; O to 2 Rh"}, "along_the_path": {"before": {"eV_against_the_top_on_the_structures_mesh": -1.17, "parting_Rh1–C10_Å": 2.01, "forming_C10–O14_Å": 3.28, "bonded": "Rh to 5 Rh; C to 1 Rh (×3); C to 2 Rh; O to 3 Rh"}, "top": {"eV_against_the_top_on_the_structures_mesh": 0.0, "parting_Rh1–C10_Å": 2.02, "forming_C10–O14_Å": 1.79, "bonded": "Rh to 5 Rh; C to 1 Rh (×3); C to 2 Rh; O to 2 Rh"}, "after": {"eV_against_the_top_on_the_structures_mesh": -0.61, "parting_Rh1–C10_Å": 2.3, "forming_C10–O14_Å": 1.3, "bonded": "Rh to 5 Rh; C to 1 Rh (×3); C to 2 Rh; O to 1 Rh"}}, "at_the_top": {"bonds_to_the_slab_Å": {"Rh1–Rh(s)": [2.66, 2.69, 2.71, 2.74, 2.78], "C5–Rh(s)": [2.23], "C7–Rh(s)": [2.21, 2.31], "C10–Rh(s)": [2.46], "C12–Rh(s)": [2.02], "O14–Rh(s)": [2.0, 2.08]}, "own_bonds_Å": {"Rh1–C2": 2.13, "C2–C5": 1.45, "C5–C7": 1.44, "Rh1–C10": 2.02, "C10–O11": 1.18, "Rh1–C12": 1.98, "C12–O13": 1.18}, "bader_charge_e": -0.86, "bader_charges_e": {"Rh1": 0.33, "C2": -0.08, "C5": -0.06, "C7": -0.18, "C10": 1.03, "O11": -1.12, "C12": 0.82, "O13": -1.08, "O14": -0.75}, "work_function_eV": {"clean": 5.15, "with_it": 5.3}, "d_band_centre_of_the_bonded_atoms_when_clean_eV": -1.73, "largest_move_of_a_slab_atom_Å": 0.13, "wavenumbers_cm-1": "372i 45 52 84 87 113 129 135 160 171 195 269 310 315 338 348 366 378 390 408 414 491 589 690 716 885 921 944 972 999 1174 1184 1335 1379 1429 1777 1794 2684 2980 3029 3052 3068", "structure_Å": "Rh1 0.00 0.00 0.90; C2 0.75 -1.15 2.53; H3 1.84 -1.20 2.37; H4 0.48 -0.59 3.43; C5 0.02 -2.38 2.31; H6 -0.98 -2.42 2.77; C7 0.58 -3.63 1.88; H8 0.04 -4.53 2.18; H9 1.70 -3.70 2.00; C10 0.88 1.63 1.71; O11 1.59 1.84 2.63; C12 -1.83 0.27 1.62; O13 -2.38 0.85 2.49; O14 0.24 3.19 1.11; Rh(s) 1.09 -0.93 -1.41; Rh(s) -1.04 0.80 -1.45; Rh(s) 1.45 1.58 -0.68; Rh(s) -2.46 -0.89 0.08; Rh(s) -0.36 -2.65 0.13; Rh(s) 1.76 -4.31 0.02; Rh(s) -0.71 3.33 -0.64; Rh(s) 1.71 4.17 0.02"}}, "run_times": ["a search for a fragment's poses with the learned potential PET-MAD (85 atoms): 1,250 s on 16 vCPUs (AMD EPYC).", "a search for a step's saddles with the learned potential PET-MAD (86 atoms): 3,502 s on 16 vCPUs (Intel Xeon).", "rev-vdW-DF2 search for a saddle and its ends in our DFT code, with the learned potential PET-MAD choosing the steps (86 atoms): 1,517 s on 16 vCPUs (AMD EPYC).", "rev-vdW-DF2 relaxation of a slab in our DFT code (72 atoms): 34 s on 16 vCPUs (AMD EPYC).", "rev-vdW-DF2 single point on a slab in our DFT code, with a search for lower electronic states, 3 runs (72 to 86 atoms): 25 to 458 s each on 16 vCPUs (AMD EPYC).", "r²SCAN+rVV10 single point on a slab in our DFT code, with a search for lower electronic states, 2 runs (72 to 86 atoms): 122 to 578 s each on 16 vCPUs (AMD EPYC, Intel Xeon).", "optB88-vdW single point on a slab in our DFT code, with a search for lower electronic states, 2 runs (72 to 86 atoms): 38 to 72 s each on 16 vCPUs (AMD EPYC).", "RPBE single point on a slab in our DFT code, with a search for lower electronic states, 2 runs (72 to 86 atoms): 29 to 55 s each on 16 vCPUs (AMD EPYC).", "searches for saddles and their ends with a learned potential, and not DFT (86 atoms): 30 s on one shared H100.", "rev-vdW-DF2 force constants of an adsorbate by finite differences in our DFT code, 3 runs (86 atoms): 683 to 1,195 s each on 16 vCPUs (Intel Xeon)."]}